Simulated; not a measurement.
{"formula": "NaAg2MnBr6", "space_group": "R3", "property": "orbital make-up of the electronic states", "method": {"name": "r²SCAN+U+rVV10 (U = 1.7 eV on Mn), with Löwdin's projections of the states", "program": "our DFT code", "known_error": "In our tests on eleven compounds of Cr to Ni, VASP's U, which acts on other orbitals than our DFT code's, gave the d states 1 to 9 points more of the valence edge, in one made the lowest empty state another band's, and moved the d states' centre up by up to 0.4 eV and the anion's p down by up to 0.6 in the five where those were compared, while another choice of orbitals often changes a share by 10 to 60% of itself."}, "notes": ["Our DFT code projects the states on free atoms' orbitals, made orthogonal by Löwdin's method, and our own script averages over energy, so counts and shares are approximate.", "A shell's centre is the mean energy of the middle 80% of its filled states, over all its element's atoms, and its marks are the means around their 10% and 90% points. Its count includes its share of the bonds, so a formally empty shell has one too.", "Energies are from the Fermi level, and states are counted down to −12 eV, or −17 for Br 4p. A shell may have gaps between its marks, so its centre is a mean and needn't be a level. Weight in a distant band can pull a mark far out, and the centre too.", "The U lowers the filled states of the shell that it acts on and raises the empty ones, so these figures depend on its size.", "Densities of states are of both spins, and are converged to about 5%, except beside narrow peaks and in dips. Those at the Fermi level are averaged over about 0.1 eV, so beside a steep edge they take in its tail.", "The rest of the states lies in shells that aren't named, such as most elements' outer s, or in no orbital, as between the atoms. Most metals' empty p shells aren't projected on, so their neighbours' counts and shares take in part of that weight.", "These states are calculated without spin–orbit coupling, which would split Br 4p.", "The remaining notes are on the crystal's structure and ground state.", "r²SCAN+U+rVV10 can choose the wrong magnetic order, or give one to a crystal that really has none."], "caution": "The crystal's structure or ground state is in some doubt; see the notes after the results.", "values": {"filled_shells": {"Ag 4d": {"electrons_per_atom": 9.8, "centre_eV": -3.01, "lower_mark_eV": -4.2, "upper_mark_eV": -1.2}, "Mn 3d": {"electrons_per_atom": 5.2, "centre_eV": -3.64, "lower_mark_eV": -4.5, "upper_mark_eV": -1.6}, "Br 4p": {"electrons_per_atom": 5.5, "centre_eV": -2.42, "lower_mark_eV": -4.4, "upper_mark_eV": -0.7}}, "states_at_the_fermi_level_per_eV_per_atom": 0.52, "mean_states_per_eV_per_atom_in_ranges_from_the_fermi_level": {"−1.5 to 0 eV": 0.84, "−0.3 to 0 eV": 0.6, "0 to 0.3 eV": 0.33, "0 to 1.5 eV": 0.066}, "shares_at_the_fermi_level_percent": {"Br 4p": 66, "Ag 4d": 31, "Mn 3d": 1, "the rest": 1}, "states_at_the_fermi_level_per_eV_per_atom_of_its_element": {"Ag 4d": 0.82, "Mn 3d": 0.064, "Br 4p": 0.57}}, "structure": {"cell": {"a": 6.917, "c": 19.168}, "sites": [["Na", "3a", 0, 0, 0], ["Ag", "3a", 0, 0, 0.1846], ["Ag", "3a", 0, 0, 0.6927], ["Mn", "3a", 0, 0, 0.508], ["Br", "9b", 0.0013, 0.3405, 0.7683], ["Br", "9b", 0.0408, 0.6919, 0.2635]], "relaxed_in": "r²SCAN+U+rVV10 (U = 1.7 eV on Mn)", "starting_structure": "a calculated one from the Alexandria database"}, "ground_state": {"method": "r²SCAN+U+rVV10", "program": "our DFT code", "energy_above_hull_meV_per_atom": 31, "magnetic_order": "ferromagnetic", "kind_of_order_is_decided_in_this_method": false}, "notes_on_the_results": {"notes": ["Within 1.5 eV of the Fermi level the density of states, per eV and atom and averaged over about 0.1 eV, is highest (1.42) at −1.35 eV. Within 1.5 eV of the Fermi level it is lowest (0.000) at the upper end of that range.", "The remaining notes are on the crystal's structure and ground state.", "The crystal's relaxation began in space group P1 with 10 atoms in the primitive cell, and ended within 0.03 Å of the higher symmetry of space group R3.", "The magnetic order is undecided, since the lowest states are too close to rank with confidence.", "The electrons with a U may settle in several states, and this is the lowest that a search found in this cell.", "The crystal comes out as a metal with its U, which suits insulators: a U favours moments, and an order of charges or orbitals that would open a gap can be missed."]}, "run_times": {"this_property": ["Our DFT code, r²SCAN+U+rVV10 single point with density of states (10 atoms, 6×6×6 k-mesh, 1,584-point k-mesh for the density of states, spin-polarised): 13 min on 16 vCPUs (Intel Xeon)."]}}